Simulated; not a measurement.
{"formula": "Sc4Ni3Rh", "space_group": "Pmmm", "property": "phonon-limited electrical resistivity", "method": {"name": "Harmonic phonons and their coupling to the electrons by linear response in r²SCAN, without spin–orbit coupling, and then the Boltzmann equation, whose result our own script scales to the converged plasma energy", "program": "dft", "known_error": "In our tests it gave 0.35 to 1.6 times the measured resistivities of 37 compounds, and typically 0.85 times."}, "notes": ["The mesh of phonons stands for a supercell 13 Å wide. The electrons' smearing of 0.4 eV, with which the phonons were calculated, can hide a weak charge-density wave. For the sums over the Fermi surface, the phonons and their coupling were interpolated onto a much denser mesh.", "The resistivity that is given without an axis is the inverse of the conductivity's mean over directions, the mean free path is a mean too, and the plasma energy a root mean square.", "In our tests on 20 superconductors, λ in r²SCAN was typically 1.5 times the value inferred from experiment."], "caution": "Some of these results are doubtful; see the notes after them.", "values": {"resistivity_300K_microohm_cm": 9.4, "resistivity_by_axis_300K_microohm_cm": {"a": 12, "b": 8.3, "c": 8.8}, "resistivity_rise_300K_percent_per_K": 0.36, "resistivity_77K_microohm_cm": 1.6, "resistivity_of_8nm_wire_along_best_of_three_axes_300K_microohm_cm": 18, "current_weighted_mean_free_path_300K_nm": 9.9, "drude_lifetime_300K_fs": 16, "electronic_thermal_conductivity_by_wiedemann_franz_300K_W_per_m_K": 78, "plasma_energy_eV": 5.8, "plasma_energy_by_axis_eV": {"a": 5.2, "b": 6.1, "c": 5.9}, "root_mean_square_fermi_speed_1e6_m_per_s": 0.58, "states_of_both_spins_at_fermi_level_per_eV_per_atom": 0.6, "electron_phonon_coupling_lambda": 0.24, "transport_electron_phonon_coupling": 0.28, "phonon_energy_below_which_half_of_the_transport_coupling_lies_meV": 14, "phonon_energy_below_which_half_of_the_resistivity_at_77K_lies_meV": 13}, "structure": {"cell": {"a": 3.138, "b": 4.495, "c": 8.998}, "sites": [["Sc", "1a", 0, 0, 0], ["Sc", "1c", 0, 0, 0.5], ["Sc", "2r", 0, 0.5, 0.2457], ["Ni", "1f", 0.5, 0.5, 0], ["Ni", "2s", 0.5, 0, 0.2511], ["Rh", "1h", 0.5, 0.5, 0.5]], "relaxed_in": "r²SCAN", "starting_structure": "a calculated one from the Alexandria database"}, "ground_state": {"method": "r²SCAN", "program": "dft", "energy_above_hull_meV_per_atom": 8, "magnetic_order": "none"}, "notes_on_the_results": {"notes": ["In μΩ cm, the resistivity is 1207 times the transport coupling, λ_tr, over the square of the plasma energy in eV, times 0.96 for how fully 300 K excites the phonons, and times 0.97 for the rest: the current favours the states that scatter least, and the bands change within kT of the Fermi level. The rise with temperature and the value at 77 K are by Ziman's formula, which at 77 K lay 10 to 80% above the full Boltzmann equation in our tests.", "The wire is a square one along b, the best of three directions at right angles, whose walls scatter every electron diffusely. Wires in other directions may differ: in our two tests on cubic metals, they gave up to 7% more in NiAl, and about twice as much in ReO₃.", "The mean free path isn't scaled to the converged plasma energy, and its convergence with the mesh for the Fermi surface wasn't checked. With an eighth of the points on the mesh for the Fermi surface, the resistivity comes out within 1%, and the wire's differs by under 1%. The full mesh's density of states is within 3% of the converged one. The phonons' own mesh wasn't refined. At q = (0, 0, 0.5), q = (0, 0.5, 0), q = (0, 0.5, 0.5), q = (0.5, 0, 0), q = (0.5, 0.5, 0) and q = (0.5, 0.5, 0.5) in the reciprocal axes of the cell that is given, where a distortion would double the primitive cell, the phonons are merely interpolated, so an instability there could be missed."]}, "run_times": {"this_property": ["r²SCAN single point, 2 runs (8 atoms): 9 s (72 k-points) and 21 s (704 k-points) on 4 vCPUs.", "r²SCAN relaxation (8 atoms, 288 k-points, 2 steps): 14 s on 4 vCPUs (Intel Xeon 6975P-C).", "r²SCAN DFPT electron–phonon coupling with its ground state, Boltzmann resistivity and Eliashberg equations (8 atoms, 486 k-points, 18-point q-mesh, 9,216-point fine k- and q-mesh): 43 min on 60 vCPUs (Intel Xeon).", "Together these used 43 vCPU-hours."]}}